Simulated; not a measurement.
{"material": "Hf0.5Zr0.5O2 with Al on 12.5% of the cation sites, Ti on 6.25% of the cation sites and compensating vacancies on 3.12% of the O sites, stress-free", "series": ["Hf0.5Zr0.5O2 with 4 Al on cation sites, 2 X on cation sites and 2 anion vacancies, in a cell of 32 formula units, stress-free: the element X changes", "Hf0.5Zr0.5O2 with 2n Al on cation sites, n Ti on cation sites and n anion vacancies, in a cell of 32 formula units, stress-free: the number n changes", "Fluorite oxides with 4 Al on cation sites, 2 Ti on cation sites and 2 anion vacancies, in a cell of 32 formula units, stress-free: the host changes", "Hf0.5Zr0.5O2 with 4 X on cation sites, 2 Ti on cation sites and 2 anion vacancies, in a cell of 32 formula units, stress-free: the element X changes"], "method": "Plane-wave PAW DFT in our DFT code, with static nuclei, in a neutral periodic cell of 32 formula units, Hf13Zr13Al4Ti2O62. Structures were searched with the learned potential PET-MAD, which also proposed the steps, and relaxed on r²SCAN+rVV10's forces at the k-point (¼, ¼, ¼). Values in r²SCAN, PBEsol and LDA are each relaxed again in that functional, on its own lattice, and HSE06's are single points on the r²SCAN+rVV10 structures. Energies, gaps and charges are taken on four k-points that include Γ, after a search for lower electronic states, which also tries spin in the main method, and in the others if the gap is narrow. A gap is between the last filled and the first empty level there, a defect's included. The smooth cutoff is centred at 570 eV, or 510 eV in HSE06. The cell's edges are free and its angles held, but for the monoclinic phase's own. The polar phase's long axis is a, its polar and spacer layers alternate along b, and its polar axis is c. Space groups are those of the pure oxides. Each phase was tested for a plateau by relaxing its atoms further, towards 0.001 eV/Å, and then its cell if they moved, and any fall of over 0.5 meV per formula unit was kept. The cations are in one fixed quasi-random arrangement. Coordinations are Hoppe's effective ones, with their weighted bond lengths. PET-MAD tried each compensating vacancy or guest anion on each site in turn, separately in each stress-free phase. With several such vacancies that reaches only a few of their arrangements, so a phase's lowest one may lie several to tens of meV per formula unit under the one that is given. The search for the tetragonal phase leans against forms in which Hf and Zr lose their eighth bond, and of two searches for a sevenfold phase, one that keeps it whole is preferred to one that half collapses. Two cells' levels are lined up by the mean electrostatic potential at their O atoms. There is no vibrational, surface or interface energy.", "known_errors": ["The checks against measurements give mean differences, for r²SCAN+rVV10 unless another method is named. Our marks were set beforehand. A value's is in brackets, and changes between compositions or stresses have to be within 50% of their size, with 80% going the right way.", "The polar phase's lattice constants, against measured ones of HfO2 with Ce, Y or Zr and of ZrO2: 0.6% off on 16 values (mark 1%). This met our marks.", "The HSE06 gap, against a film of Hf0.5Zr0.5O2: 6% too high on 1 value (mark 10%). This met our marks.", "The tetragonal phase's energy over the monoclinic's at 0 K, against the heats of that change in hot HfO2 and ZrO2: 28% too high on 2 values (mark 30%); the change is 98% off. This missed our marks.", "Whether the dopants with which one lab found a high remanent polarisation (Y, La, Sr, Ba, Nd, Sm and Er) favour polar over monoclinic HfO2, at 6.25%, more than those with a low one (Al, Ga, In, Mg, Co and Ni): 42 of 42 pairs go the right way. This met our marks. The order within either group wasn't tested.", "Which way HfO2's phases move with more Y, Sr, Ba, Mg or Ce, against experiment: 5 of 6 go the right way. This met our marks. The wrong one is Mg's.", "Other dopants weren't checked, nor the effects of vacancies or strain.", "VASP's r²SCAN+rVV10 differs by 6% on 23 energies (of 36 meV per formula unit on average).", "In undoped crystals, on 33 energies (of 47 meV per formula unit on average), the differences from the RPA are 6% for r²SCAN+rVV10, 33% for r²SCAN, 13% for PBEsol, 35% for LDA and 50% for HSE06.", "A doped cell's stress-free phases are searched twice, the second time harder. So a lower form may remain.", "Another quasi-random arrangement of the dopants changed 84 energies between phases by 24% on average, and 28 meV per formula unit at most."], "doubts": ["Some of these results are doubtful; see the notes after them."], "energy_over_the_polar_phase_meV_per_formula_unit": {"monoclinic (P2₁/c)": {"r²SCAN+rVV10": -55.8, "r²SCAN": -64.0, "PBEsol": -69.8, "LDA": -62.8, "HSE06": -75.1, "methods_agree_on_the_sign": "yes"}, "antipolar orthorhombic (Pbca)": {"r²SCAN+rVV10": 12.0, "r²SCAN": 21.3, "PBEsol": 9.7, "LDA": 1.8, "HSE06": 23.9, "methods_agree_on_the_sign": "too close to tell"}, "tetragonal (P4₂/nmc)": {"r²SCAN+rVV10": -42.8, "r²SCAN": -41.1, "PBEsol": -41.0, "LDA": -47.6, "HSE06": -44.0, "methods_agree_on_the_sign": "yes"}}, "lowest_of_these": {"r²SCAN+rVV10": "monoclinic", "r²SCAN": "monoclinic", "PBEsol": "monoclinic", "LDA": "monoclinic", "HSE06": "monoclinic"}, "r²SCAN+rVV10_over_the_polar_phase_in_two_other_quasi_random_arrangements_searched_once_meV_per_formula_unit": [{"monoclinic": -38.8, "antipolar": 7.1, "tetragonal": -35.1}, {"monoclinic": -46.6, "antipolar": 3.9, "tetragonal": -35.6}], "changes": {"from": "Hf0.5Zr0.5O2, stress-free", "the monoclinic (P2₁/c) phase's energy over the polar phase's, in meV per formula unit": {"r²SCAN+rVV10": -16.9, "r²SCAN": -8.3, "PBEsol": -13.4, "LDA": -18.6, "HSE06": -9.5, "methods_agree_on_the_sign": "yes"}, "the antipolar orthorhombic (Pbca) phase's energy over the polar phase's, in meV per formula unit": {"r²SCAN+rVV10": 28.8, "r²SCAN": 34.3, "PBEsol": 23.7, "LDA": 17.7, "HSE06": 34.4, "methods_agree_on_the_sign": "yes"}, "the tetragonal (P4₂/nmc) phase's energy over the polar phase's, in meV per formula unit": {"r²SCAN+rVV10": -96.7, "r²SCAN": -97.5, "PBEsol": -91.5, "LDA": -86.8, "HSE06": -98.2, "methods_agree_on_the_sign": "yes"}, "the polar phase's gap, in eV": {"r²SCAN+rVV10": -1.38, "r²SCAN": -1.3, "PBEsol": -1.21, "LDA": -1.26, "HSE06": -1.26, "methods_agree_on_the_sign": "yes"}, "the polar phase's last filled and first empty levels, in eV": {"HSE06": [0.09, -1.17]}}, "phases": {"polar orthorhombic (Pca2₁)": {"search": "PET-MAD relaxed 395 starts, of which 120 kept this phase, and r²SCAN+rVV10 refined 8.", "r²SCAN+rVV10": {"a_b_c_A": [5.244, 4.972, 5.059], "volume_per_cation_site_A3": 32.98, "by_element": {"Al": {"coordination": 4.9, "bond_A": 1.867, "bader_charge_e": 2.59}, "Hf": {"coordination": 6.1, "bond_A": 2.098, "bader_charge_e": 2.71}, "Zr": {"coordination": 6.5, "bond_A": 2.136, "bader_charge_e": 2.69}, "Ti": {"coordination": 4.8, "bond_A": 1.939, "bader_charge_e": 2.34}, "O": {"coordination": 3.0, "bond_A": 2.064, "bader_charge_e": -1.38}}, "mean_anion_shifts_from_fluorite_A": {"tetragonal_along_a": 0.377, "polar_along_c": 0.199, "antipolar_along_c": 0.314}, "rms_shift_from_the_pure_phase_A": 0.29}, "r²SCAN": {"a_b_c_A": [5.285, 4.98, 5.085]}, "PBEsol": {"a_b_c_A": [5.234, 4.97, 5.052]}, "LDA": {"a_b_c_A": [5.172, 4.935, 5.003]}, "gap_eV": {"r²SCAN+rVV10": 3.2, "r²SCAN": 3.28, "PBEsol": 2.82, "LDA": 2.79, "HSE06": 4.46}, "lowest_sites_found": [{"what": "anion vacancy", "bonded_sites": ["Al", "Al", "Hf"], "nearest_dopant_A": 2.1, "nearest_vacancy_A": 2.5}, {"what": "anion vacancy", "bonded_sites": ["Al", "Al", "Hf", "Zr"], "nearest_dopant_A": 2.1, "nearest_vacancy_A": 2.5}]}, "monoclinic (P2₁/c)": {"search": "PET-MAD relaxed 187 starts, of which 175 kept this phase, and r²SCAN+rVV10 refined 9.", "r²SCAN+rVV10": {"a_b_c_A": [5.268, 5.07, 5.1], "angles_deg": [90.0, 90.0, 98.9], "volume_per_cation_site_A3": 33.65, "by_element": {"Al": {"coordination": 5.0, "bond_A": 1.894, "bader_charge_e": 2.59}, "Hf": {"coordination": 6.5, "bond_A": 2.115, "bader_charge_e": 2.72}, "Zr": {"coordination": 6.4, "bond_A": 2.119, "bader_charge_e": 2.67}, "Ti": {"coordination": 5.5, "bond_A": 1.963, "bader_charge_e": 2.35}, "O": {"coordination": 3.2, "bond_A": 2.075, "bader_charge_e": -1.37}}}, "r²SCAN": {"a_b_c_A": [5.284, 5.084, 5.109], "angles_deg": [90.0, 90.0, 99.0]}, "PBEsol": {"a_b_c_A": [5.26, 5.067, 5.102], "angles_deg": [90.0, 90.0, 99.1]}, "LDA": {"a_b_c_A": [5.21, 5.024, 5.065], "angles_deg": [90.0, 90.0, 99.1]}, "gap_eV": {"r²SCAN+rVV10": 3.35, "r²SCAN": 3.34, "PBEsol": 2.96, "LDA": 2.96, "HSE06": 4.63}, "last_filled_and_first_empty_levels'_shifts_from_the_polar_phase_eV": {"HSE06": [-0.04, 0.12]}, "lowest_sites_found": [{"what": "anion vacancy", "bonded_sites": ["Al", "Hf", "Zr"], "nearest_dopant_A": 2.1, "nearest_vacancy_A": 5.5}, {"what": "anion vacancy", "bonded_sites": ["Al", "Zr", "Zr"], "nearest_dopant_A": 2.0, "nearest_vacancy_A": 5.5}]}, "antipolar orthorhombic (Pbca)": {"search": "PET-MAD relaxed 219 starts, of which 188 kept this phase, and r²SCAN+rVV10 refined 18.", "r²SCAN+rVV10": {"a_b_c_A": [5.141, 5.009, 5.02], "volume_per_cation_site_A3": 32.31, "by_element": {"Al": {"coordination": 5.1, "bond_A": 1.899, "bader_charge_e": 2.59}, "Hf": {"coordination": 6.6, "bond_A": 2.124, "bader_charge_e": 2.72}, "Zr": {"coordination": 6.6, "bond_A": 2.135, "bader_charge_e": 2.68}, "Ti": {"coordination": 5.4, "bond_A": 1.967, "bader_charge_e": 2.33}, "O": {"coordination": 3.2, "bond_A": 2.082, "bader_charge_e": -1.38}}}, "r²SCAN": {"a_b_c_A": [5.166, 5.02, 5.032]}, "PBEsol": {"a_b_c_A": [5.148, 5.003, 5.015]}, "LDA": {"a_b_c_A": [5.087, 4.967, 4.976]}, "gap_eV": {"r²SCAN+rVV10": 3.17, "r²SCAN": 3.23, "PBEsol": 2.9, "LDA": 2.83, "HSE06": 4.43}, "last_filled_and_first_empty_levels'_shifts_from_the_polar_phase_eV": {"HSE06": [0.0, -0.04]}, "lowest_sites_found": [{"what": "anion vacancy", "bonded_sites": ["Al", "Al", "Hf", "Zr"], "nearest_dopant_A": 2.2, "nearest_vacancy_A": 7.3}, {"what": "anion vacancy", "bonded_sites": ["Hf", "Ti", "Zr", "Zr"], "nearest_dopant_A": 2.2, "nearest_vacancy_A": 7.3}]}, "tetragonal (P4₂/nmc)": {"search": "PET-MAD relaxed 171 starts, of which 166 kept this phase, and r²SCAN+rVV10 refined 18.", "r²SCAN+rVV10": {"a_b_c_A": [5.19, 5.036, 5.024], "volume_per_cation_site_A3": 32.83, "by_element": {"Al": {"coordination": 4.4, "bond_A": 1.825, "bader_charge_e": 2.59}, "Hf": {"coordination": 6.6, "bond_A": 2.132, "bader_charge_e": 2.73}, "Zr": {"coordination": 6.2, "bond_A": 2.125, "bader_charge_e": 2.68}, "Ti": {"coordination": 4.7, "bond_A": 1.908, "bader_charge_e": 2.32}, "O": {"coordination": 3.0, "bond_A": 2.062, "bader_charge_e": -1.38}}, "rms_shift_from_the_pure_phase_A": 0.35, "share_of_Hf_and_Zr_with_eight_bonds_of_those_that_vacancies_allow": 0.72}, "r²SCAN": {"a_b_c_A": [5.231, 5.048, 5.042]}, "PBEsol": {"a_b_c_A": [5.182, 5.035, 5.02]}, "LDA": {"a_b_c_A": [5.114, 4.993, 4.979]}, "gap_eV": {"r²SCAN+rVV10": 3.46, "r²SCAN": 3.58, "PBEsol": 3.1, "LDA": 3.1, "HSE06": 4.75}, "last_filled_and_first_empty_levels'_shifts_from_the_polar_phase_eV": {"HSE06": [-0.11, 0.17]}, "lowest_sites_found": [{"what": "anion vacancy", "bonded_sites": ["Hf", "Ti", "Ti", "Zr"], "nearest_dopant_A": 2.1, "nearest_vacancy_A": 5.6}, {"what": "anion vacancy", "bonded_sites": ["Al", "Al", "Hf", "Zr"], "nearest_dopant_A": 2.1, "nearest_vacancy_A": 5.6}]}, "non-polar orthorhombic (Pbcn)": {"search": "PET-MAD relaxed 387 starts, of which 161 kept this phase, and r²SCAN+rVV10 refined 16.", "not_found": "In r²SCAN+rVV10 it relaxed to a structure nearer to the tetragonal phase. It ended 0.38 Å rms from the pure tetragonal phase, with 4 atoms over 0.7 Å from its sites, and 46% of the way to the polar phase. That end lies at -21.0 meV per formula unit from the polar phase."}}, "r²SCAN+rVV10_structure_of_the_polar_phase": {"cell_A": [[10.488, 0.0, 0.0], [0.0, 9.945, 0.0], [0.0, 0.0, 10.118]], "fractional_positions": {"Al": "0.0343 0.9940 0.0083; 0.4995 0.4859 0.5560; 0.4644 0.7691 0.7650; 0.7605 0.5126 0.2102", "Hf": "0.0252 0.0011 0.4879; 0.9814 0.2273 0.7459; 0.0035 0.4936 0.5004; 0.9861 0.7411 0.2450; 0.2684 0.2380 0.5035; 0.2684 0.7346 0.5000; 0.4713 0.2376 0.7623; 0.5219 0.5320 0.9648; 0.4757 0.7403 0.2370; 0.7186 0.9965 0.7541; 0.7650 0.2450 0.9901; 0.7750 0.2165 0.4959; 0.7749 0.7516 0.9939", "Zr": "0.9857 0.2315 0.2292; 0.0184 0.4996 0.9950; 0.9854 0.7474 0.7491; 0.2427 0.0134 0.2468; 0.2295 0.0060 0.7610; 0.2731 0.2731 0.0367; 0.2309 0.5100 0.7383; 0.2640 0.7355 0.9943; 0.5023 0.0184 0.0121; 0.5130 0.0023 0.5007; 0.7347 0.0087 0.2345; 0.7360 0.5105 0.7352; 0.7654 0.7422 0.4972", "Ti": "0.2220 0.5057 0.2668; 0.5025 0.2788 0.2828", "O": "0.1431 0.1321 0.1120; 0.1203 0.1453 0.3674; 0.1363 0.1407 0.6200; 0.0775 0.1088 0.8670; 0.1014 0.3857 0.1568; 0.1817 0.4045 0.4241; 0.0651 0.4004 0.6673; 0.1865 0.4048 0.9143; 0.1469 0.6342 0.1327; 0.0954 0.6238 0.3717; 0.1288 0.6426 0.6189; 0.1130 0.6404 0.8743; 0.0710 0.9054 0.1723; 0.1863 0.9000 0.4164; 0.0704 0.9050 0.6641; 0.1772 0.9020 0.9319; 0.3953 0.1295 0.1457; 0.3697 0.1072 0.3875; 0.3835 0.0985 0.6370; 0.3426 0.1267 0.8914; 0.3437 0.3687 0.2091; 0.4536 0.3479 0.4524; 0.3154 0.3387 0.6764; 0.4363 0.3548 0.9400; 0.4026 0.6152 0.0982; 0.3448 0.6156 0.3436; 0.3752 0.5906 0.6026; 0.3681 0.6214 0.8514; 0.3294 0.8494 0.1639; 0.4381 0.8288 0.4202; 0.3177 0.8326 0.6767; 0.4254 0.8585 0.9153; 0.6444 0.1522 0.1220; 0.6209 0.1514 0.3746; 0.6328 0.1358 0.6250; 0.5962 0.1403 0.8784; 0.6145 0.4082 0.2556; 0.5594 0.4090 0.7019; 0.6864 0.4204 0.9248; 0.6464 0.6289 0.1190; 0.6382 0.5904 0.5492; 0.6075 0.6621 0.8329; 0.5691 0.9060 0.1754; 0.6801 0.9044 0.4167; 0.5626 0.8857 0.6702; 0.6768 0.9128 0.9342; 0.8964 0.1025 0.0953; 0.8742 0.0944 0.3570; 0.8863 0.0969 0.6059; 0.8306 0.1328 0.8413; 0.8398 0.3584 0.1530; 0.9165 0.3387 0.4065; 0.8139 0.3473 0.6468; 0.9333 0.3457 0.9070; 0.8962 0.6088 0.1155; 0.8264 0.6031 0.3522; 0.8852 0.6092 0.6165; 0.8616 0.6127 0.8668; 0.8201 0.8395 0.1728; 0.9350 0.8317 0.4249; 0.8134 0.8370 0.6774; 0.9333 0.8584 0.9265"}}, "notes_on_the_results": {"doubts": ["Of two searches for the stress-free polar phase, before any neutral vacancy was added, the less distorted cell was kept, which lay 20% of the way to another phase or variant. The other, at 33%, was 5 meV per formula unit lower in r²SCAN+rVV10."]}, "run_times": ["one phase's search with PET-MAD, and its r²SCAN+rVV10 relaxations in our DFT code, 20 runs (94 atoms): 619 to 6,708 s each on 8 vCPUs (AMD EPYC, Intel Xeon).", "tighter r²SCAN+rVV10 relaxations of the phases in our DFT code, 12 runs (94 atoms): 65 to 269 s each on 8 vCPUs (AMD EPYC, Intel Xeon).", "r²SCAN+rVV10 single points in our DFT code, with a search for lower electronic states and Bader charges (94 atoms): 1,468 s on 8 vCPUs (AMD EPYC).", "the phases, bands and saddle relaxed again in r²SCAN, in our DFT code, with steps from PET-MAD (94 atoms): 1,640 s on 8 vCPUs (AMD EPYC).", "tighter r²SCAN relaxations of the phases in our DFT code (94 atoms): 747 s on 8 vCPUs (Intel Xeon).", "r²SCAN single points in our DFT code, with a search for lower electronic states (94 atoms): 868 s on 8 vCPUs (Intel Xeon).", "the phases, bands and saddle relaxed again in PBEsol, in our DFT code, with steps from PET-MAD (94 atoms): 813 s on 8 vCPUs (Intel Xeon).", "tighter PBEsol relaxations of the phases in our DFT code (94 atoms): 236 s on 8 vCPUs (Intel Xeon).", "PBEsol single points in our DFT code, with a search for lower electronic states (94 atoms): 145 s on 8 vCPUs (Intel Xeon).", "the phases, bands and saddle relaxed again in LDA, in our DFT code, with steps from PET-MAD (94 atoms): 908 s on 8 vCPUs (AMD EPYC).", "tighter LDA relaxations of the phases in our DFT code (94 atoms): 300 s on 8 vCPUs (Intel Xeon).", "LDA single points in our DFT code, with a search for lower electronic states (94 atoms): 171 s on 8 vCPUs (AMD EPYC).", "HSE06 single points in our DFT code, with a search for lower electronic states (94 atoms): 4,988 s on 16 vCPUs (Intel Xeon).", "r²SCAN+rVV10 single points in our DFT code, with a search for lower electronic states, 2 runs (94 atoms): 149 to 712 s each on 8 vCPUs (AMD EPYC, Intel Xeon)."]}